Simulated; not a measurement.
{"formula": "Bi2ZnMnO6", "space_group": "R3", "property": "lattice thermal conductivity", "of": {"temperature_K": 300}, "method": {"name": "the phonons' Boltzmann equation with three-phonon, four-phonon and isotope scattering but none by spins, and wave-like tunnelling between branches, on forces from r²SCAN+U", "program": "The DFT code, phono3py 4.13 and FourPhonon 1.3, with our own scripts for the force constants", "known_error": "In our test of r²SCAN near 300 K on 7 crystals with such strongly damped phonons, it was typically a factor of 1.4 from the measured value, and mostly too low. None of those was a metal or a magnet, or held hydrogen."}, "notes": ["The crystal is taken as perfectly ordered, and any mixing of its elements on one kind of site, as in a solid solution, would usually lower the conductivity, and greatly if their masses differ widely.", "The conductivity is a mean over directions, for the perfect lattice as it is at 0 K, whether or not that survives to this temperature.", "The force constants were fitted to the forces in 70 randomly displaced supercells, with Born charges found by perturbation theory with PBEsol+U, on the crystal as relaxed in that, with a U of 3.9 eV on Mn.", "The strongest bonds set the cubic forces' share, which says little of a loosely held atom.", "The carriers' medians are weighted by the heat that each mode carries, and that of the free path needn't be the product of the other two. These medians follow whichever modes still carry the heat, so more scattering can raise them.", "Branches are counted from the lowest at each wavevector.", "The phonons' mesh has 1,215 wavevectors, and a listed mode's share of the heat is that of all its equivalent wavevectors together. The modes nearest Γ also stand for the longer waves that the mesh misses, so their shares, and those of the lowest frequencies, depend on the mesh.", "Tunnelling between branches is in the conductivity, and is left out of the shares of the heat and of the medians.", "An element's sites are numbered in the order in which the structure lists them.", "The heat capacity and the diffusivity too are the vibrations' alone.", "Wavevectors q are in the reciprocal axes of the conventional cell.", "The vibrations are calculated without spin–orbit coupling, which can shift them with such heavy atoms.", "The remaining notes are on the crystal's structure and ground state.", "In our tests on oxides, the gap in r²SCAN with a U missed measured ones by 0.5 eV on average, and was about as often too wide as too narrow.", "r²SCAN+U can choose the wrong magnetic order, or give one to a crystal that really has none."], "caution": "Some of these results are doubtful; see the notes after them.", "values": {"conductivity_W_per_m_K": 2.9, "conductivity_by_axis_W_per_m_K": {"a": 2.8, "b": 2.8, "c": 3.0}, "isotopically_pure_conductivity_W_per_m_K": 2.9, "conductivity_in_100_nm_grains_W_per_m_K": 2.1, "conductivity_by_axis_within_one_100_nm_grain_W_per_m_K": {"a": 2.1, "b": 2.1, "c": 1.9}, "frequency_below_which_heat_is_carried_in_100_nm_grains_cm-1": {"50%": 48, "90%": 188}, "percent_of_heat_by_the_lowest_three_branches_in_100_nm_grains": 78, "lattice_thermal_diffusivity_mm2_per_s": 1.0, "isochoric_heat_capacity_MJ_per_m3_K": 2.79, "heat_carriers": {"median_free_path_nm": 36, "median_speed_km_per_s": 2.4, "median_lifetime_ps": 15, "percent_of_heat_capacity_that_carries_half_the_heat": 0.4}, "frequency_below_which_heat_is_carried_cm-1": {"50%": 42, "90%": 103}, "percent_of_heat_by_frequency_cm-1": {"0 to 25": 26, "25 to 50": 38, "50 to 75": 19, "75 to 100": 5, "100 to 125": 2, "125 to 150": 0, "150 to 175": 2, "175 to 200": 1, "200 to 225": 1, "225 to 250": 1, "over 250": 5}, "percent_of_heat_by_branch": {"1": 22, "2": 29, "3": 33, "4": 1, "5": 1, "6": 3, "7 to 30": 9}, "modes_that_carry_the_most_heat": [{"branch": 3, "at": "q = (0, 0, 1/5)", "equivalent_wavevectors": 2, "frequency_cm-1": 23, "speed_km_per_s": 4.7, "lifetime_ps": 120, "percent_of_heat": 7.5}, {"branch": 3, "at": "q = (1/9, 0, 0)", "equivalent_wavevectors": 6, "frequency_cm-1": 38, "speed_km_per_s": 4.7, "lifetime_ps": 18, "percent_of_heat": 5.5}, {"branch": 2, "at": "q = (1/9, 0, 0)", "equivalent_wavevectors": 6, "frequency_cm-1": 19, "speed_km_per_s": 2.5, "lifetime_ps": 41, "percent_of_heat": 3.8}, {"branch": 3, "at": "q = (0, 1/9, 1/5)", "equivalent_wavevectors": 6, "frequency_cm-1": 42, "speed_km_per_s": 4.5, "lifetime_ps": 16, "percent_of_heat": 3.7}, {"branch": 2, "at": "q = (0, 1/9, 1/5)", "equivalent_wavevectors": 6, "frequency_cm-1": 25, "speed_km_per_s": 2.5, "lifetime_ps": 46, "percent_of_heat": 3.5}, {"branch": 3, "at": "q = (1/9, 0, 1/5)", "equivalent_wavevectors": 6, "frequency_cm-1": 44, "speed_km_per_s": 4.5, "lifetime_ps": 14, "percent_of_heat": 3.4}, {"branch": 1, "at": "q = (1/9, 0, 0)", "equivalent_wavevectors": 6, "frequency_cm-1": 17, "speed_km_per_s": 2.4, "lifetime_ps": 36, "percent_of_heat": 3.0}, {"branch": 1, "at": "q = (0, 1/9, 1/5)", "equivalent_wavevectors": 6, "frequency_cm-1": 23, "speed_km_per_s": 2.4, "lifetime_ps": 43, "percent_of_heat": 2.9}], "heat_capacity_weighted_anharmonic_linewidth_percent_of_frequency": 4.3, "cubic_forces_at_classical_thermal_displacements_percent_of_harmonic": 15, "four_phonon_percent_of_heat_carrying_phonons_scattering": 12, "tunnelling_percent_of_conductivity": 17}, "structure": {"cell": {"a": 5.54, "c": 13.658}, "sites": [["Bi", "3a", 0, 0, 0], ["Bi", "3a", 0, 0, 0.4968], ["Zn", "3a", 0, 0, 0.2281], ["Mn", "3a", 0, 0, 0.7156], ["O", "9b", 0.1033, 0.3334, 0.7862], ["O", "9b", 0.1132, 0.7466, 0.2917]], "relaxed_in": "r²SCAN+U (U = 1.7 eV on Mn)", "starting_structure": "a calculated one from the Alexandria database"}, "ground_state": {"method": "r²SCAN+U", "program": "dft", "energy_above_hull_meV_per_atom": 27, "magnetic_order": "antiferromagnetic"}, "notes_on_the_results": {"notes": ["The forces are those of the antiferromagnetic state that was calculated, at 0 K. Its spins then have less symmetry than the crystal, so the fit averages the force constants over their domains, and misses the harmonic forces by 0.9%. Heat that the spins carry is left out, and so is their scattering of phonons. That scattering would lower the lattice's part, above all where the spins are disordered. In our test at 300 K, MnF₂, MnO and MnTe, and NiO and Fe₂O₃ with a U, came out at 0.7 to 1.4 times their measured conductivities, but Cr₂O₃ at 3.4 times.", "The conductivity would be 12% higher without four-phonon scattering, and unchanged in the relaxation-time approximation.", "Our own correction for the longest sound waves, which phono3py's mesh samples poorly, gives 12% of the conductivity.", "The grains' walls are taken to scatter every phonon. The conductivity in grains includes 0.48 W/(m K) of tunnelling, which was calculated again with the walls' scattering added to the modes' widths. The values by axis within one grain include tunnelling.", "Tunnelling isn't calculated again for the mean values without four-phonon scattering and with one isotope of each element, but is held at 0.48 W/(m K).", "By the fitted force constants, the lowest optical mode at Γ is 86 cm⁻¹, moving the atoms mostly perpendicular to c, with 87% of its kinetic energy on Bi (53% on Bi2 and 34% on Bi1); and the lowest mode of the waves that double the cell, at q = (1/2, 0, 1/2), is 53 cm⁻¹, moving the atoms mostly perpendicular to c, with 72% of its kinetic energy on Bi (64% on Bi2) and 15% on O. A mode can be low because its atoms are heavy, so these shares needn't show which atom is held most loosely.", "At 300 K its phonons are strongly damped. Heat then also shifts their frequencies, which is left out, and can change the value by a third or more.", "A separate calculation of its harmonic spectrum, by frozen waves, found no imaginary mode at its own wavevectors."]}, "run_times": {"this_property": ["Drawing of randomly displaced supercells: 2 s on 4 vCPUs (AMD EPYC).", "r²SCAN+U single point, 74 runs (spin-polarised): from 15 s (60 atoms, 2×2×2 k-mesh) to 68 s (100 atoms, 12 k-points) on 16 vCPUs (AMD EPYC), summing to 47 min.", "PBEsol+U single point (20 atoms, 32 k-points, spin-polarised): 19 s on 4 vCPUs (AMD EPYC).", "PBEsol+U single point (20 atoms, 168 k-points, spin-polarised): 24 s on 16 vCPUs (AMD EPYC).", "PBEsol+U relaxation (20 atoms, 32 k-points, spin-polarised, 6 steps): 16 s on 16 vCPUs (AMD EPYC).", "PBEsol+U single point with band energies, 2 runs (20 atoms, 168 k-points, spin-polarised): 25 s (bands at 14 k-points) and 42 s (bands at 134 k-points) on 16 vCPUs (AMD EPYC).", "PBEsol+U DFPT permittivity and Born charges with their ground state (20 atoms, 108 k-points, further k-points of its own for the field's response, spin-polarised): 2.2 min on 16 vCPUs (AMD EPYC).", "phono3py and FourPhonon, phonon Boltzmann transport with three-phonon scattering and randomly sampled four-phonon processes, after a fit of force constants to given forces (10 atoms, 1,215 three-phonon q-points): 5.9 min on 16 vCPUs (AMD EPYC).", "Together these used 15 vCPU-hours."]}}